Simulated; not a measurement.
{"formula": "CdMnPtO6", "space_group": "P-31c", "property": "magnetocrystalline anisotropy and orbital moments", "method": {"name": "r²SCAN with spin–orbit coupling, by second variation with a local stand-in for r²SCAN's exchange–correlation kernel in the spins' response", "program": "dft", "known_error": "On 20 ferromagnetic metals in our tests, given their measured structures and orders, it had the measured easy direction for 15 and the anisotropy constant within a factor of two for 10, but another order can reverse its sign."}, "notes": ["These values belong to the calculated collinear order, which may well not be the real one, and another order would have others.", "The finest k-mesh has 2,048 points, with 121 empty bands and a smearing of 0.1 eV.", "The remaining notes are on the crystal's structure and ground state.", "Without a U, r²SCAN can turn an insulating oxide or halide with moments into a metal.", "The magnetic orders were compared without spin–orbit coupling, which is strong on Pt, and can change which is lowest.", "r²SCAN can give a metal moments that are too large, or that the real one lacks, and can choose the wrong order."], "caution": "The crystal's structure or ground state is in some doubt; see the notes after the results.", "structure": {"cell": {"a": 5.059, "c": 9.448}, "sites": [["Cd", "2b", 0, 0, 0], ["Mn", "2c", "1/3", "2/3", 0.25], ["Pt", "2d", "2/3", "1/3", 0.25], ["O", "12i", 0.0109, 0.3727, 0.14]], "relaxed_in": "r²SCAN", "starting_structure": "a calculated one from the Alexandria database"}, "values": {"anisotropy_constant_MJ_per_m3": null}, "ground_state": {"method": "r²SCAN", "program": "dft", "energy_above_hull_meV_per_atom": 119, "magnetic_order": "ferrimagnetic", "kind_of_order_is_decided_in_this_method": false}, "notes_on_the_results": {"notes": ["None of the figures below is given as a value, since it is an oxide or a halide that comes out as a metal, which is often false and then spoils the anisotropy.", "Spin–orbit coupling is added to the collinear state by second variation. In r²SCAN the spin moments within atomic spheres are Mn 2.40, Pt −0.44, O −0.18 μB. The net spin moment gives μ₀M = 0.11 T. The magnetic atoms are taken to be those of Mn and Pt.", "The spins come out lying in the plane at right angles to c. Along c they cost 2.91 meV per magnetic atom more, so K = −8.90 MJ/m³, to within about 1.29 from the k-points and their smearing.", "Orbital moments within atomic spheres, in second variation, with the spins along c and then along [1 −1 0], and positive where parallel to the atom's spin: Mn −0.028 and −0.023; Pt 0.034 and 0.160; O 0.010 and 0.015 μB.", "In the calculated order, spins are opposed in all of the Mn–Pt pairs at 2.92 Å. The real crystal's pattern can be another.", "The remaining notes are on the crystal's structure and ground state.", "The magnetic order is undecided, since the lowest states are too close to rank with confidence.", "The Mn and Pt ions lie on a symmetry axis and, by a rough count from the net moment, may have their d level partly filled, and no run started from a Jahn–Teller distortion that alternates from ion to ion. So r²SCAN could have missed a gap that needs such a distortion, or an order of the orbitals or charges.", "Spin–orbit coupling takes the ground state's density of states at the Fermi level from 0.32 to 0.41 per eV per atom."]}, "run_times": {"this_property": ["r²SCAN single point with force-theorem magnetic anisotropy, 2 runs (18 atoms, 256 k-points, spin-polarised): 68 s and 2.4 min (2,048-point k-mesh for the non-self-consistent bands) on 16 vCPUs (Intel Xeon).", "pymatgen, Ewald sums of magnetic dipoles: 1 s on 4 vCPUs (AMD EPYC).", "Together these used 57 vCPU-minutes."]}}